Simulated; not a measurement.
{"material": "LaScO₃/KTaO₃ on LaScO₃(001)", "family": "junctions of perovskite oxides", "design": {"substrate": "LaScO3", "face": "001", "first": "LaScO3", "second": "KTaO3"}, "junction": "LaScO₃/KTaO₃ on LaScO₃(001)", "structure": "perovskite", "substrate": "LaScO₃", "face": "(001)", "method": {"program": "dft", "version": "0.2.0 for most permittivities and relaxations of superlattices", "settings": "PAW at 520 eV. Each layer is relaxed in r²SCAN as a strained bulk crystal. Its band edges are those of a dielectric-dependent hybrid, which is PBE0 with its share of exact exchange set once to the inverse of the layer's electronic permittivity in r²SCAN. r²SCAN adds the shifts from a finer k-mesh and from spin–orbit coupling. The potentials at the atoms of an r²SCAN superlattice line up the two layers, whose middles are held while the interfaces relax, and the barriers are the mean of its two interfaces'."}, "check_against_measurements": {"summary": "The barrier for holes was compared with five measured junctions (Schafranek et al., 2011; Treske et al., 2015; Baniecki et al., 2017; Kim et al., 2019; Hoffmann et al., 2026), which are too few for a verdict. Two of the five are photoemission values that their authors think 0.3 and 0.4 eV too small, and two more junctions were left out since laboratories disagree. Its mean error was 0.58 eV in a value, more than the measured values' mean size of 0.34 eV, and 0.43 eV in a change between two junctions, which beats predicting no change (0.73 eV) only through one of the five. Two barriers calculated as 1.1 eV were measured as 0.16 and 0.30 eV, and one calculated as −0.54 eV as 0.15 eV. HSE06, which hadn't been chosen beforehand, did better on the same five, with 0.37 eV in a value and 0.16 eV in a change. The barrier for electrons did worse than predicting no change, with a mean error of 1.2 eV on six junctions, whose values were derived from valence offsets and gaps, or from tunnelling fits that their authors call underestimates (Kim et al., 2017 and 2019; Cho et al., 2021). Alloys and the gaps are unchecked.", "properties": {"barrier for holes": {"bar": "missed, with too few cases, an error in a change of 0.43 eV, against a bar of 0.35 and 0.73 for predicting no change, and an error in a value of 0.58 eV, against a bar of 0.17", "least_change_taken_as_resolved": "0.75 eV"}}, "failed": {"barrier for electrons": "an error in a change of 0.83 eV, against a bar of 0.13 and 0.27 for predicting no change"}}, "warnings": "An alloy is one small ordered cell, the interfaces are undoped, and the atoms don't vibrate. Whether a layer could be grown, or would relax its strain, separate or take another structure, is untested. Each bulk layer keeps a centre of inversion, so a ferroelectric is calculated unpolarised. The superlattice's free planes can polarise. In five junctions with a titanate, barring their moves in the plane changed the r²SCAN line-up by up to 0.05 eV. Relaxed in the DFT code's r²SCAN, eleven alloys' lattice constants lay from 0.1% below to 0.8% above the interpolated ones, so an alloy's strains can be out by that much. Two B cations in equal amounts are in rock-salt order, whose gap may be far from a random alloy's. The layers share an AO plane at one interface and a BO₂ plane at the other, and the barriers are the mean of the two. Those planes leave no charge even where the cations' valences differ, so any electron gas is left out.", "definitions": "The barrier for electrons is the second layer's conduction edge less the first's, and that for holes is the first's valence edge less the second's. Of the four methods, the last is the result, and the only one that the check against measurements speaks of. The substrate only sets the lattice in the plane. Strain is positive under tension, against a lattice that in an alloy is interpolated linearly between calculated ones.", "barriers_from_the_first_layer_into_the_second_eV": {"r²SCAN": {"electrons": -1.939, "holes": 0.013}, "HSE06": {"electrons": -2.324, "holes": 0.004}, "dielectric-dependent hybrid": {"electrons": -2.313, "holes": -0.077}, "that hybrid with spin–orbit coupling": {"electrons": -2.461, "holes": -0.062}}, "calculated_alignment": "between straddling and staggered, as one barrier is under 0.1 eV", "layers": [{"material": "LaScO₃", "is_an_ordered_model_of_an_alloy": false, "strains_along_the_cell_vectors_in_the_plane_percent": [0.0, 0.0], "principal_strains_in_the_plane_percent": [0.0, 0.0], "strain_along_the_growth_percent": -0.12, "mean_bonds_A": {"Sc–O": 2.104}, "mean_B_O_B_angles_degrees": {"in the plane": 149.3, "across the plane": 147.5}, "electronic_permittivity_r2scan": 4.64, "share_of_exact_exchange": 0.216, "orbitals_of_the_edges_r2scan": {"valence": {"O 2p": 0.96, "La 5p": 0.011, "La 5d": 0.019, "La 4f": 0.006}, "conduction": {"O 2p": 0.022, "Sc 3d": 0.63, "La 5d": 0.099, "La 4f": 0.249}}, "gap_eV": {"r²SCAN": 4.437, "HSE06": 5.776, "dielectric-dependent hybrid": 6.172, "that hybrid with spin–orbit coupling": 6.168}, "structure_before_relaxing_A": {"symbols": ["O", "O", "O", "O", "O", "O", "O", "O", "O", "O", "O", "O", "Sc", "Sc", "Sc", "Sc", "La", "La", "La", "La"], "cell": [[5.733, 0.0, 0.0], [0.0, 5.733, 0.0], [0.0, 0.0, 8.107]], "positions": [[1.289925, 1.576575, -0.202692], [4.156425, 1.289925, 0.202692], [1.576575, 4.443075, -0.202692], [4.443075, 4.156425, 0.202692], [0.286626, 0.0, 2.02675], [2.579874, 2.8665, 2.02675], [1.289925, 1.576575, 4.256192], [4.156425, 1.289925, 3.850808], [1.576575, 4.443075, 4.256192], [4.443075, 4.156425, 3.850808], [-0.286626, 0.0, 6.08025], [3.153126, 2.8665, 6.08025], [0.0, 0.0, 0.0], [2.8665, 2.8665, 0.0], [0.0, 0.0, 4.0535], [2.8665, 2.8665, 4.0535], [2.8665, 0.0, 2.02675], [0.0, 2.8665, 2.02675], [2.8665, 0.0, 6.08025], [0.0, 2.8665, 6.08025]]}, "structure_after_relaxing_A": {"symbols": ["O", "O", "O", "O", "O", "O", "O", "O", "O", "O", "O", "O", "Sc", "Sc", "Sc", "Sc", "La", "La", "La", "La"], "cell": [[5.733, 0.0, 0.0], [0.0, 5.733, 0.0], [0.0, 0.0, 8.097501]], "positions": [[1.182107, 1.69116, 7.6738], [4.048607, 1.17534, 0.423701], [1.684393, 4.55766, 7.6738], [4.550893, 4.04184, 0.423701], [0.56364, 0.175148, 2.024375], [2.30286, 3.041648, 2.024375], [1.182107, 1.69116, 4.472452], [4.048607, 1.17534, 3.625049], [1.684393, 4.55766, 4.472452], [4.550893, 4.04184, 3.625049], [5.16936, -0.175148, 6.073126], [3.43014, 2.691352, 6.073126], [0.0, 0.0, -0.0], [2.8665, 2.8665, -0.0], [0.0, 0.0, 4.048751], [2.8665, 2.8665, 4.048751], [2.921745, -0.229547, 2.024375], [-0.055245, 2.636953, 2.024375], [2.811255, 0.229547, 6.073126], [0.055245, 3.096047, 6.073126]]}}, {"material": "KTaO₃", "is_an_ordered_model_of_an_alloy": false, "strains_along_the_cell_vectors_in_the_plane_percent": [1.59, 1.59], "principal_strains_in_the_plane_percent": [1.59, 1.59], "strain_along_the_growth_percent": -0.55, "mean_bonds_A": {"Ta–O": 2.013}, "mean_B_O_B_angles_degrees": {"in the plane": 180.0, "across the plane": 180.0}, "electronic_permittivity_r2scan": 4.96, "share_of_exact_exchange": 0.202, "orbitals_of_the_edges_r2scan": {"valence": {"O 2p": 1.0}, "conduction": {"Ta 5d": 1.0}}, "gap_eV": {"r²SCAN": 2.511, "HSE06": 3.455, "dielectric-dependent hybrid": 3.782, "that hybrid with spin–orbit coupling": 3.646}, "structure_before_relaxing_A": {"symbols": ["O", "O", "O", "O", "O", "O", "O", "O", "O", "O", "O", "O", "Ta", "Ta", "Ta", "Ta", "K", "K", "K", "K"], "cell": [[5.733, 0.0, 0.0], [0.0, 5.733, 0.0], [0.0, 0.0, 7.904597]], "positions": [[1.289925, 1.576575, -0.197625], [4.156425, 1.289925, 0.197625], [1.576575, 4.443075, -0.197625], [4.443075, 4.156425, 0.197625], [0.286635, 0.0, 1.976149], [2.579865, 2.8665, 1.976149], [1.289925, 1.576575, 4.149924], [4.156425, 1.289925, 3.754674], [1.576575, 4.443075, 4.149924], [4.443075, 4.156425, 3.754674], [-0.286635, 0.0, 5.928448], [3.153135, 2.8665, 5.928448], [0.0, 0.0, 0.0], [2.8665, 2.8665, 0.0], [0.0, 0.0, 3.952299], [2.8665, 2.8665, 3.952299], [2.8665, 0.0, 1.976149], [0.0, 2.8665, 1.976149], [2.8665, 0.0, 5.928448], [0.0, 2.8665, 5.928448]]}, "structure_after_relaxing_A": {"symbols": ["O", "O", "O", "O", "O", "O", "O", "O", "O", "O", "O", "O", "Ta", "Ta", "Ta", "Ta", "K", "K", "K", "K"], "cell": [[5.733, 0.0, 0.0], [0.0, 5.733, 0.0], [0.0, 0.0, 7.936431]], "positions": [[1.433257, 1.433214, 7.93622], [4.299757, 1.433286, 0.000211], [1.433243, 4.299714, 7.93622], [4.299743, 4.299786, 0.000211], [0.000324, -3.8e-05, 1.984108], [2.866176, 2.866462, 1.984108], [1.433257, 1.433214, 3.968426], [4.299757, 1.433286, 3.968004], [1.433243, 4.299714, 3.968426], [4.299743, 4.299786, 3.968004], [5.732676, 3.8e-05, 5.952323], [2.866824, 2.866538, 5.952323], [0.0, 0.0, 0.0], [2.8665, 2.8665, 0.0], [0.0, -0.0, 3.968215], [2.8665, 2.8665, 3.968215], [2.866512, -0.000129, 1.984108], [-1.2e-05, 2.866371, 1.984108], [2.866488, 0.000129, 5.952323], [1.2e-05, 2.866629, 5.952323]]}}], "superlattice": {"thicknesses_A": {"KTaO₃": 21.8, "LaScO₃": 26.3}, "atoms_held": [1, 3, 6, 8, 11, 14, 17, 20, 23, 26, 29, 31, 34, 36, 39, 42, 45, 48, 51, 53, 56, 59, 63, 66, 70, 73, 76, 79, 82, 85, 89, 92, 95, 98, 102, 105, 108, 111, 115, 118], "structure_before_relaxing_A": {"symbols": ["O", "O", "O", "O", "O", "O", "O", "O", "O", "O", "O", "O", "O", "O", "O", "O", "O", "O", "O", "O", "O", "O", "O", "O", "O", "O", "O", "O", "O", "O", "O", "O", "O", "Ta", "Ta", "Ta", "Ta", "Ta", "Ta", "Ta", "Ta", "Ta", "Ta", "Ta", "K", "K", "K", "K", "K", "K", "K", "K", "K", "K", "K", "O", "O", "O", "O", "O", "O", "O", "O", "O", "O", "O", "O", "O", "O", "O", "O", "O", "O", "O", "O", "O", "O", "O", "O", "O", "O", "O", "O", "O", "O", "O", "O", "O", "O", "O", "O", "O", "O", "O", "Sc", "Sc", "Sc", "Sc", "Sc", "Sc", "Sc", "Sc", "Sc", "Sc", "Sc", "Sc", "Sc", "La", "La", "La", "La", "La", "La", "La", "La", "La", "La", "La", "La", "La"], "cell": [[5.733, 0.0, 0.0], [0.0, 5.733, 0.0], [0.0, 0.0, 48.142064]], "positions": [[1.433257, 1.433214, 48.141853], [1.433257, 1.433214, 7.93622], [1.433257, 1.433214, 15.872651], [4.299757, 1.433286, 7.936642], [4.299757, 1.433286, 15.873073], [1.433243, 4.299714, 48.141853], [1.433243, 4.299714, 7.93622], [1.433243, 4.299714, 15.872651], [4.299743, 4.299786, 7.936642], [4.299743, 4.299786, 15.873073], [0.000324, 5.732962, 1.984108], [0.000324, 5.732962, 9.920539], [0.000324, 5.732962, 17.85697], [2.866176, 2.866462, 1.984108], [2.866176, 2.866462, 9.920539], [2.866176, 2.866462, 17.85697], [1.433257, 1.433214, 3.968426], [1.433257, 1.433214, 11.904857], [1.433257, 1.433214, 19.841288], [4.299757, 1.433286, 3.968004], [4.299757, 1.433286, 11.904435], [4.299757, 1.433286, 19.840866], [1.433243, 4.299714, 3.968426], [1.433243, 4.299714, 11.904857], [1.433243, 4.299714, 19.841288], [4.299743, 4.299786, 3.968004], [4.299743, 4.299786, 11.904435], [4.299743, 4.299786, 19.840866], [5.732676, 3.8e-05, 5.952323], [5.732676, 3.8e-05, 13.888754], [2.866824, 2.866538, 5.952323], [2.866824, 2.866538, 13.888754], [2.866824, 2.866538, 21.825185], [-0.0, -0.0, 0.0], [-0.0, -0.0, 7.936431], [-0.0, -0.0, 15.872862], [2.8665, 2.8665, 7.936431], [2.8665, 2.8665, 15.872862], [-0.0, -0.0, 3.968215], [-0.0, -0.0, 11.904646], [-0.0, -0.0, 19.841077], [2.8665, 2.8665, 3.968215], [2.8665, 2.8665, 11.904646], [2.8665, 2.8665, 19.841077], [2.866512, 5.732871, 1.984108], [2.866512, 5.732871, 9.920539], [2.866512, 5.732871, 17.85697], [5.732988, 2.866371, 1.984108], [5.732988, 2.866371, 9.920539], [5.732988, 2.866371, 17.85697], [2.866488, 0.000129, 5.952323], [2.866488, 0.000129, 13.888754], [1.2e-05, 2.866629, 5.952323], [1.2e-05, 2.866629, 13.888754], [1.2e-05, 2.866629, 21.825185], [1.182107, 1.69116, 23.425859], [1.182107, 1.69116, 31.52336], [1.182107, 1.69116, 39.620861], [4.048607, 1.17534, 24.273261], [4.048607, 1.17534, 32.370762], [4.048607, 1.17534, 40.468263], [4.048607, 1.17534, 0.423701], [1.684393, 4.55766, 23.425859], [1.684393, 4.55766, 31.52336], [1.684393, 4.55766, 39.620861], [4.550893, 4.04184, 24.273261], [4.550893, 4.04184, 32.370762], [4.550893, 4.04184, 40.468263], [4.550893, 4.04184, 0.423701], [0.56364, 0.175148, 25.873935], [0.56364, 0.175148, 33.971436], [0.56364, 0.175148, 42.068937], [2.30286, 3.041648, 25.873935], [2.30286, 3.041648, 33.971436], [2.30286, 3.041648, 42.068937], [1.182107, 1.69116, 28.322012], [1.182107, 1.69116, 36.419513], [1.182107, 1.69116, 44.517014], [4.048607, 1.17534, 27.474609], [4.048607, 1.17534, 35.57211], [4.048607, 1.17534, 43.669611], [1.684393, 4.55766, 28.322012], [1.684393, 4.55766, 36.419513], [1.684393, 4.55766, 44.517014], [4.550893, 4.04184, 27.474609], [4.550893, 4.04184, 35.57211], [4.550893, 4.04184, 43.669611], [5.16936, 5.557852, 21.825185], [5.16936, 5.557852, 29.922686], [5.16936, 5.557852, 38.020187], [5.16936, 5.557852, 46.117688], [3.43014, 2.691352, 29.922686], [3.43014, 2.691352, 38.020187], [3.43014, 2.691352, 46.117688], [-0.0, -0.0, 23.84956], [-0.0, -0.0, 31.947061], [-0.0, -0.0, 40.044562], [2.8665, 2.8665, 23.84956], [2.8665, 2.8665, 31.947061], [2.8665, 2.8665, 40.044562], [2.8665, 2.8665, -0.0], [-0.0, -0.0, 27.898311], [-0.0, -0.0, 35.995812], [-0.0, -0.0, 44.093313], [2.8665, 2.8665, 27.898311], [2.8665, 2.8665, 35.995812], [2.8665, 2.8665, 44.093313], [2.921745, 5.503453, 25.873935], [2.921745, 5.503453, 33.971436], [2.921745, 5.503453, 42.068937], [5.677755, 2.636953, 25.873935], [5.677755, 2.636953, 33.971436], [5.677755, 2.636953, 42.068937], [2.811255, 0.229547, 21.825185], [2.811255, 0.229547, 29.922686], [2.811255, 0.229547, 38.020187], [2.811255, 0.229547, 46.117688], [0.055245, 3.096047, 29.922686], [0.055245, 3.096047, 38.020187], [0.055245, 3.096047, 46.117688]]}, "structure_after_relaxing_A": {"symbols": ["O", "O", "O", "O", "O", "O", "O", "O", "O", "O", "O", "O", "O", "O", "O", "O", "O", "O", "O", "O", "O", "O", "O", "O", "O", "O", "O", "O", "O", "O", "O", "O", "O", "Ta", "Ta", "Ta", "Ta", "Ta", "Ta", "Ta", "Ta", "Ta", "Ta", "Ta", "K", "K", "K", "K", "K", "K", "K", "K", "K", "K", "K", "O", "O", "O", "O", "O", "O", "O", "O", "O", "O", "O", "O", "O", "O", "O", "O", "O", "O", "O", "O", "O", "O", "O", "O", "O", "O", "O", "O", "O", "O", "O", "O", "O", "O", "O", "O", "O", "O", "O", "Sc", "Sc", "Sc", "Sc", "Sc", "Sc", "Sc", "Sc", "Sc", "Sc", "Sc", "Sc", "Sc", "La", "La", "La", "La", "La", "La", "La", "La", "La", "La", "La", "La", "La"], "cell": [[5.733, 0.0, 0.0], [0.0, 5.733, 0.0], [0.0, 0.0, 48.142064]], "positions": [[1.33668, 1.441269, 47.712814], [1.433257, 1.433214, 7.93622], [1.417486, 1.412033, 15.853799], [4.299757, 1.433286, 7.936642], [4.311346, 1.412066, 15.890514], [1.430274, 4.413243, 47.708643], [1.433243, 4.299714, 7.93622], [1.440608, 4.278328, 15.853078], [4.299743, 4.299786, 7.936642], [4.280986, 4.275847, 15.891921], [0.126997, 5.735603, 1.940108], [0.000324, 5.732962, 9.920539], [0.057267, 5.700701, 17.852258], [2.740355, 2.875761, 2.046102], [2.866176, 2.866462, 9.920539], [2.78891, 2.834113, 17.852243], [1.411678, 1.415507, 4.008137], [1.433257, 1.433214, 11.904857], [1.451903, 1.378391, 19.986223], [4.294733, 1.44158, 3.933022], [4.299757, 1.433286, 11.904435], [4.296045, 1.41593, 19.73309], [1.411066, 4.32309, 4.010674], [1.433243, 4.299714, 11.904857], [1.482168, 4.333342, 19.981762], [4.293546, 4.300708, 3.935025], [4.299743, 4.299786, 11.904435], [4.274173, 4.312621, 19.749462], [5.70589, 0.002184, 5.953765], [5.732676, 3.8e-05, 13.888754], [2.864606, 2.867835, 5.966942], [2.866824, 2.866538, 13.888754], [3.089233, 2.746107, 21.73221], [-0.046515, 0.027609, 0.009308], [0.0, 0.0, 7.936431], [0.002899, 0.113128, 15.869941], [2.8665, 2.8665, 7.936431], [2.858509, 2.979548, 15.867459], [0.120027, 0.003614, 3.997527], [0.0, 0.0, 11.904646], [-0.03282, 0.118602, 19.848612], [2.977025, 2.8712, 3.939516], [2.8665, 2.8665, 11.904646], [2.886414, 3.005631, 19.840694], [2.909758, 5.737153, 2.000443], [2.866512, 5.732871, 9.920539], [2.852299, 5.8003, 17.823769], [5.753303, 2.873, 1.996625], [5.732988, 2.866371, 9.920539], [5.735018, 2.929075, 17.836925], [2.902424, 0.002419, 5.961853], [2.866488, 0.000129, 13.888754], [0.02666, 2.868821, 5.963183], [1.2e-05, 2.866629, 13.888754], [0.024984, 2.960395, 21.901625], [1.370794, 1.542817, 23.59233], [1.182107, 1.69116, 31.52336], [1.182496, 1.691025, 39.622695], [4.120974, 1.178124, 24.133621], [4.048607, 1.17534, 32.370762], [4.050685, 1.180504, 40.47438], [4.315579, 1.371272, 0.003226], [1.826232, 4.616527, 23.538948], [1.684393, 4.55766, 31.52336], [1.682184, 4.558071, 39.620426], [4.551625, 4.076702, 24.313289], [4.550893, 4.04184, 32.370762], [4.547403, 4.047005, 40.47745], [4.389413, 4.303633, -0.010355], [0.55282, 0.140803, 25.897759], [0.56364, 0.175148, 33.971436], [0.553543, 0.174052, 42.058284], [2.328918, 3.045151, 25.888944], [2.30286, 3.041648, 33.971436], [2.308042, 3.044412, 42.056825], [1.198107, 1.689244, 28.32087], [1.182107, 1.69116, 36.419513], [1.114887, 1.746798, 44.454876], [4.067468, 1.183271, 27.454163], [4.048607, 1.17534, 35.57211], [4.008972, 1.130837, 43.717184], [1.697589, 4.556413, 28.33297], [1.684393, 4.55766, 36.419513], [1.75068, 4.622866, 44.454226], [4.576361, 4.029248, 27.489272], [4.550893, 4.04184, 35.57211], [4.594524, 3.997826, 43.738149], [5.413135, 5.697257, 21.751145], [5.170811, 5.560483, 29.927543], [5.16936, 5.557852, 38.020187], [5.304461, 5.653531, 46.097281], [3.438757, 2.686824, 29.928167], [3.43014, 2.691352, 38.020187], [3.310761, 2.72547, 46.075859], [0.084022, -0.044194, 23.884172], [0.0, 0.0, 31.947061], [-0.004197, 0.001023, 40.03546], [2.86656, 2.873539, 23.891469], [2.8665, 2.8665, 31.947061], [2.868235, 2.867797, 40.037305], [2.874966, 2.909037, -0.002546], [0.008391, -0.003277, 27.903434], [0.0, 0.0, 35.995812], [0.026341, -0.012638, 44.066668], [2.88635, 2.874148, 27.904874], [2.8665, 2.8665, 35.995812], [2.835495, 2.8576, 44.078086], [2.940088, 5.526307, 25.84256], [2.921745, 5.503453, 33.971436], [2.915255, 5.498961, 42.067838], [5.702999, 2.63682, 25.864355], [5.677755, 2.636953, 33.971436], [5.679662, 2.631214, 42.071572], [2.860208, 0.242088, 22.007305], [2.813447, 0.2308, 29.922561], [2.811255, 0.229547, 38.020187], [2.860151, 0.168501, 46.111529], [0.063167, 3.096145, 29.913482], [0.055245, 3.096047, 38.020187], [-0.038865, 2.998192, 46.121838]]}}, "run_times": ["r²SCAN relaxation of a strained layer in the DFT code, 4 runs (20 atoms): 19 to 60 s each on 16 vCPUs (AMD EPYC, Intel Xeon).", "r²SCAN bands and permittivity of a strained layer in the DFT code, 2 runs (20 atoms): 61 to 168 s each on 16 vCPUs (AMD EPYC, Intel Xeon).", "r²SCAN, HSE06, dielectric-dependent hybrid and spin–orbit levels of a strained layer in the DFT code, 2 runs (20 atoms): 91 to 133 s each on 16 vCPUs (AMD EPYC).", "r²SCAN relaxation of the superlattice (120 atoms): 376 s on 16 vCPUs (Intel Xeon)."]}